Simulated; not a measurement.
{"formula": "Ra2PtH6", "space_group": "Cmce", "property": "refractive index and optical absorption", "method": {"name": "r²SCAN by independent particles, moved to HSE06's gap, without excitons, local fields, phonons or spin–orbit coupling", "program": "dft", "known_error": "In our tests on 54 crystals with direct gaps over 1.2 eV, it missed the refractive index measured below the gap by 3% on average, while Abbe numbers were about a quarter too high, and absorption near the edge was often only half the measured."}, "notes": ["If p, d or f levels of Pt form a band edge, spin–orbit coupling mixes them, which can shrink the spread between polarisations.", "The onsets share the error of HSE06's gap. In our tests on nine compounds of Pd, Pt or Ir without moments, none an oxide, fluoride or chloride, HSE06 missed the measured gap by 0.3 eV on average, either way.", "Coordinates of k are in the reciprocal axes of the conventional cell.", "The remaining notes are on the crystal's structure and ground state.", "Nearly all the compounds of Ra from which the hull is built are copies of like elements' compounds, so a missing competing phase is likelier than usual.", "The gap in r²SCAN is typically 20 to 30% too narrow, by our tests.", "With spin–orbit coupling a gap in r²SCAN is usually too narrow, so it needn't be nearer the real one than the gap without."], "caution": "Some of these results are doubtful; see the notes after them.", "values": {"refractive_index_at_long_wavelengths": 2.22, "electronic_permittivity": 4.93, "refractive_index_at_589_nm": 2.39, "refractive_index_at_589_nm_by_polarisation": {"along a": 2.19, "along b": 2.49, "along c": 2.49}, "birefringence_at_long_wavelengths": 0.165, "birefringence_at_589_nm": 0.299, "abbe_number": 7.2, "onset_of_direct_absorption_at_1_per_μm_eV": 3.02, "onset_above_band_gap_eV": 0.04, "onset_of_direct_absorption_at_10_per_μm_eV": 3.1, "direct_absorption_at_589_nm_per_μm": 0, "efficiency_of_an_ideal_solar_cell_0.5_μm_thick_by_direct_absorption_percent": 4.2}, "structure": {"cell": {"a": 14.893, "b": 6.187, "c": 6.189}, "sites": [["Ra", "8d", 0.3599, 0, 0], ["Pt", "4a", 0, 0, 0], ["H", "8d", 0.111, 0, 0], ["H", "8e", 0.25, 0.25, 0.25], ["H", "8f", 0, 0.1894, 0.8104]], "relaxed_in": "r²SCAN", "starting_structure": "a guess, made by putting other elements into another crystal's structure, with its cell estimated from like compounds, by learned potentials and a fit to DFT's volumes"}, "ground_state": {"method": "r²SCAN", "program": "dft", "energy_above_hull_meV_per_atom": 0, "magnetic_order": "none"}, "notes_on_the_results": {"notes": ["Every transition is moved up by 0.59 eV, which makes the least direct gap 3.02 eV, as in HSE06. The band gap in HSE06 is 2.99 eV, and without phonons nothing is absorbed between the two.", "The transition across r²SCAN's least direct gap, at a point near k = (1, 0.02, 0.45), is allowed: its Kane energy 2|p|²/m is 2.07 eV, as a mean over polarisations (0.00 along a, 1.3 along b and 4.9 along c). Another strong transition lies only 0.06 eV higher, and isn't counted.", "Some polarisation reaches 1 per μm at 3.02 eV, and at 3.70 eV all of them do, a spread of 0.67 eV. By axis, it is first reached at 3.70 eV along a, 3.02 eV along b and 3.02 eV along c.", "Up to 10 eV, the mean ε₂, smoothed by 0.1 eV, has peaks of 8.0 at 3.4 eV and 4.6 at 7.1 eV.", "Sunlight (AM1.5G) offers 1.9 mA/cm² above the band gap of 2.99 eV, of which a film 500 nm thick on a mirror, with no reflection at its front, absorbs 1.7. With only the radiative loss of a perfect absorber with that gap, a film's efficiency would be 4.2%.", "Spin–orbit coupling, which is left out, narrows the least direct gap by 0.12 eV, and may move the onsets by as much."]}, "run_times": {"this_property": ["HSE06 single point with band energies (18 atoms, 36 k-points, bands at 9 k-points): 26 s on 16 vCPUs (Intel Xeon).", "r²SCAN single point with independent-particle optics, 2 runs (18 atoms, 75 k-points): 36 s (1 k-point for the optics, 57 empty bands) and 14 min (89 empty bands, k·p interpolation between the k-points) on 4 vCPUs (Intel Xeon).", "Together these used 65 vCPU-minutes."]}}